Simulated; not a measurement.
{"formula": "CaLaNiFeO6", "space_group": "Pc", "property": "magnetic moments under pressure", "method": {"name": "r²SCAN+U (U = 2.4 eV on Ni and 2.5 eV on Fe), from cells of slightly less and more volume with the shape and atoms relaxed, at 0 K", "program": "dft", "known_error": "In our tests of r²SCAN on three strongly magnetic metals, the net moment's fall with pressure was within 12% of the measured one in two of them, but three times too small in YFe₂, and in 29 crystals whose d ln m/d ln V was 1 or more, another meta-GGA found no magnetic order in half, and typically differed by a factor of two in the rest."}, "notes": ["The remaining notes are on the crystal's structure and ground state.", "r²SCAN+U can choose the wrong magnetic order, or give one to a crystal that really has none."], "caution": "The crystal's structure or ground state is in some doubt; see the notes after the results.", "structure": {"cell": {"a": 5.405, "b": 5.4, "c": 9.333, "beta": 125.29}, "sites": [["Ca", "2a", 0, 0.2135, 0], ["La", "2a", 0.4894, 0.2725, 0.5005], ["Ni", "2a", 0.7422, 0.2516, 0.2498], ["Fe", "2a", 0.2431, 0.2501, 0.7508], ["O", "2a", 0.0037, 0.4606, 0.7875], ["O", "2a", 0.0567, 0.0215, 0.2815], ["O", "2a", 0.4146, 0.4732, 0.2128], ["O", "2a", 0.4817, 0.0312, 0.7196], ["O", "2a", 0.5572, 0.2576, 0.9939], ["O", "2a", 0.9408, 0.2375, 0.5064]], "relaxed_in": "r²SCAN+U (U = 2.4 eV on Ni and 2.5 eV on Fe)", "starting_structure": "a calculated one from the Materials Project"}, "values": {"log_moment_slope_with_log_volume": 0.4, "hydrostatic_bulk_modulus_GPa": 165}, "ground_state": {"method": "r²SCAN+U", "program": "dft", "energy_above_hull_meV_per_atom": 0, "magnetic_order": "ferromagnetic"}, "notes_on_the_results": {"notes": ["With 2% less and more volume (steps of 0.02 in ln V), and the shape and atoms relaxed, in the same magnetic order, the pressure changes by +3.45 and −3.13 GPa, which is a bulk modulus of 165 GPa. Each 1% of volume changes a by 0.27%, b by 0.40% and c by 0.31%, and the angles too.", "The integral of the spin density's size, which is 0.57 μB per atom, changes by −0.79% when squeezed and by +0.83% when stretched, so d ln m/d ln V is 0.40. The net moment doesn't change.", "The remaining notes are on the crystal's structure and ground state.", "The crystal comes out as a metal with its U, which suits insulators: a U favours moments, and an order of charges or orbitals that would open a gap can be missed."]}, "run_times": {"this_property": ["r²SCAN+U relaxation in a fixed cell, 7 runs (20 atoms, 392 k-points, spin-polarised): from 70 s (1 step) to 3.6 min (4 steps) on 16 vCPUs (AMD EPYC), summing to 16 min."]}}